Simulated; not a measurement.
{"material": "amorphous SiO₂/largely crystalline HfO₂ with an oxide layer of 50% La and 50% Pm", "family": "dipole layers between amorphous silica and largely crystalline hafnia", "design": {"dopant": "La", "codopant": "Pm", "share": 50}, "added_cations_1e14_per_cm2": {"La": 3.63, "Pm": 3.63}, "method": "Learned potentials made this structure. NEP89 quenched the two films, and PET-MAD relaxed them, and then, with every mass set to 25 u, melted the middle of the stack at 5000 K, held it at 3200 K for 4.5 ps, cooled it to 1400 K in 9 ps and then to 100 K, and relaxed it. r²SCAN in our DFT code at 500 eV (PAW, Γ point, dipole correction) then relaxed it for up to 12 steps, towards 0.12 eV/Å. Atoms tagged 0 stayed where the potentials put them, and those tagged 2 moved as one body. The undoped stacks' and crystalline oxides' values were calculated beforehand in our DFT code, with the same PAW files. A threshold shift is the vacuum step of a blank, which is the same stack with a layer of HfO₂, less this stack's. The learned potential is poor for open 4f shells, so it melted La in place of Pm, and only the DFT relaxation tells the two apart. There Pm is trivalent, with its 4f electrons held in the core, so their levels are left out of the gap.", "check_against_measurements": "This method missed its check: for six elements, differences between mean shifts were 0.32 V off, where 0.25 was allowed and predicting no change gives 0.44. That supports a large change's direction, and not its size. The other quantities are unchecked. No measured shift was compared for Pm.", "limits": "There is no silicon channel, gate metal or fixed charge, and the layer was put at the interface by hand. The potentials have no explicit long-range electrostatics. PET-MAD's energies favour large dipoles more than r²SCAN's do, so it probably exaggerates differences between layers. The slab's free faces can set its gap. The melt's height is fixed by an assumed volume for each oxide, which the added thickness mostly repeats.", "note": "This is one small glass. Its step scatters from glass to glass by 0.6 to 1.2 V, depending on the layer, so only the mean of many is a prediction. A state's shares are as our DFT code divides it among the atoms, and another division would give other shares.", "caution": "Some of these results are doubtful; see the notes after them.", "zero_of_the_shifts": "The blank only adds HfO₂ to HfO₂, which should shift nothing, yet its vacuum step lies 0.26 ± 0.05 V from that of the stack with no layer, for an unknown cause. So the zero of these shifts is unsure by about that much, and those from the blank were mostly more negative than the measured ones.", "threshold_shift_of_all_cells_V": {"mean": -0.675, "standard_error": 0.064, "cells": 128, "mean_from_the_stack_with_no_layer": -0.411}, "r2SCAN": {"vacuum_step_hafnia_less_silica_eV": -1.159, "slab_gap_eV": 3.829, "highest_filled_state_shares": {"O": 0.94, "Si": 0.0, "Hf": 0.05, "Pm": 0.0, "La": 0.0}, "lowest_empty_state_shares": {"O": 0.43, "Si": 0.0, "Hf": 0.53, "Pm": 0.01, "La": 0.03}, "threshold_shift_V": -0.433, "largest_force_left_eV_per_angstrom": 0.061, "dopants": {"La": {"effective_coordination_number": 5.52, "oxygen_bond_angstrom": 2.443, "share_of_its_oxygens_on_Si": 0.52, "share_of_its_oxygens_on_Hf": 0.62}, "Pm": {"effective_coordination_number": 5.32, "oxygen_bond_angstrom": 2.362, "share_of_its_oxygens_on_Si": 0.58, "share_of_its_oxygens_on_Hf": 0.53}}, "Si_O_Si_bridges": 39, "oxygens_on_one_Si": 18, "O_O_bonds": 0}, "structure_from_the_learned_potentials": {"cell_angstrom": [10.5, 10.5, 29.0], "elements": "O O O Si O Si O Si O O O Si Si O Si O Si O O Si O O O Si Si O O O Si Si O Si O Si O Si O Si O Si O O Si O Si O O O O Si O O O O O O O O O O Si O Si O Si O O O O O Si O O O O O Hf O Hf Hf Hf Hf O O O O Hf O O Hf O O Hf O O Hf O O Hf O O O Hf O O O O Hf O Hf Hf O O O Hf O Hf O Hf O Hf O O Hf O O O O O O O O O O Hf Hf O Hf O Hf O O Hf O Pm O O O O La O O O O Pm O O La O La La Pm Pm O", "tags": "00010110010111000001011011011100011010101001101101001010110000110101000111112111221121212222221222112111212122122211121211122221211211212212211211111111111111111111", "positions_angstrom": [[5.747, 2.725, 7.524], [1.735, 3.892, 5.556], [0.318, 4.396, 7.702], [6.309, 2.99, 9.022], [6.294, 5.914, 7.385], [4.418, 3.934, 17.486], [2.532, 4.556, 9.501], [0.259, 4.372, 6.075], [9.318, 0.576, 5.294], [9.031, 6.253, 15.247], [5.131, 6.697, 5.289], [0.72, 9.422, 11.695], [0.968, 4.873, 9.124], [8.034, 7.507, 17.752], [8.843, 1.992, 5.954], [10.344, 5.91, 5.672], [7.461, 5.685, 8.487], [9.013, 8.357, 5.934], [1.593, 8.544, 7.658], [5.502, 7.767, 13.57], [6.5, 4.325, 5.334], [5.422, 8.637, 9.844], [1.135, 2.523, 11.924], [5.953, 2.95, 5.936], [1.391, 8.033, 9.192], [5.93, 1.331, 12.879], [3.918, 0.04, 8.521], [10.497, 4.058, 10.162], [5.79, 1.773, 14.462], [4.127, 8.907, 8.89], [9.634, 3.344, 5.464], [9.035, 6.769, 6.136], [1.346, 0.962, 8.327], [3.894, 4.607, 10.435], [7.142, 1.433, 15.313], [6.416, 5.857, 5.755], [0.399, 8.87, 10.167], [2.049, 9.017, 6.176], [6.846, 1.73, 9.846], [10.226, 0.905, 8.357], [7.072, 6.523, 9.824], [4.352, 7.884, 7.628], [3.193, 3.701, 6.284], [0.888, 6.496, 9.223], [5.782, 7.186, 10.566], [0.735, 9.336, 5.318], [2.888, 8.321, 9.765], [5.424, 3.358, 14.515], [9.304, 1.963, 7.523], [10.342, 2.649, 10.96], [8.743, 6.346, 7.709], [9.842, 10.011, 7.631], [5.324, 6.277, 14.194], [4.4, 3.028, 5.371], [1.296, 8.166, 12.638], [3.531, 5.275, 6.765], [5.034, 3.658, 9.785], [3.567, 3.999, 11.888], [7.236, 1.981, 5.619], [2.794, 10.474, 6.283], [9.833, 9.723, 6.03], [7.792, 6.409, 5.181], [2.472, 8.246, 13.785], [9.208, 2.56, 12.145], [3.943, 6.858, 6.391], [9.934, 1.362, 9.939], [7.516, 4.09, 8.804], [1.961, 9.367, 14.853], [2.828, 7.73, 5.578], [3.059, 2.506, 7.406], [2.815, 0.906, 7.636], [9.821, 9.896, 12.39], [2.562, 0.53, 19.053], [3.854, 9.496, 17.26], [0.15, 2.001, 17.615], [9.139, 3.35, 15.014], [0.443, 5.641, 23.389], [4.65, 0.798, 15.115], [9.251, 9.14, 18.259], [0.153, 6.216, 19.777], [2.194, 8.305, 22.284], [7.442, 5.642, 23.389], [10.342, 1.048, 15.019], [2.297, 2.181, 14.259], [7.443, 6.894, 21.805], [5.181, 0.382, 19.636], [9.192, 8.305, 22.287], [2.042, 2.767, 20.214], [7.44, 4.17, 22.001], [5.689, 3.054, 22.291], [0.441, 9.42, 22.001], [9.191, 4.494, 23.816], [7.444, 0.389, 23.395], [7.44, 1.643, 21.813], [9.383, 7.948, 20.047], [0.442, 0.388, 23.395], [5.697, 9.742, 23.816], [2.192, 4.492, 23.819], [0.29, 2.649, 13.888], [2.037, 5.664, 19.97], [7.445, 9.422, 21.998], [5.514, 8.083, 20.218], [7.472, 3.964, 19.034], [7.26, 9.548, 18.915], [5.687, 1.686, 23.767], [7.546, 1.857, 18.142], [2.19, 6.934, 23.757], [0.312, 1.742, 19.602], [5.692, 6.937, 23.759], [3.941, 5.641, 23.387], [7.239, 0.849, 19.802], [3.939, 4.168, 21.999], [9.19, 9.74, 23.819], [9.194, 1.684, 23.767], [8.885, 1.892, 16.488], [8.786, 5.443, 19.697], [3.867, 9.277, 19.306], [2.189, 1.682, 23.77], [10.093, 4.991, 16.181], [5.689, 4.496, 23.813], [3.865, 2.04, 19.593], [5.991, 2.764, 20.121], [4.003, 7.233, 18.372], [2.19, 3.051, 22.294], [0.442, 6.893, 21.804], [3.942, 6.894, 21.804], [2.194, 9.739, 23.814], [6.03, 4.152, 17.337], [9.194, 6.935, 23.761], [9.472, 0.214, 19.578], [2.34, 8.372, 20.178], [0.442, 1.641, 21.812], [0.44, 6.029, 17.741], [4.007, 4.168, 19.051], [9.19, 3.053, 22.293], [3.993, 6.036, 19.893], [3.939, 1.642, 21.812], [5.695, 8.305, 22.285], [6.187, 5.554, 19.565], [3.944, 0.389, 23.394], [3.947, 9.421, 22.0], [9.158, 2.848, 20.123], [7.337, 7.199, 19.589], [0.442, 4.168, 22.002], [9.956, 9.216, 14.882], [2.402, 6.848, 14.599], [4.02, 2.328, 17.486], [3.575, 4.888, 16.508], [8.636, 10.237, 16.601], [2.316, 7.38, 16.901], [4.543, 6.123, 10.537], [4.013, 8.468, 13.291], [0.388, 8.851, 17.088], [1.939, 10.46, 11.68], [6.976, 5.02, 15.36], [6.198, 7.616, 12.073], [6.437, 8.676, 14.521], [7.768, 0.74, 11.611], [8.628, 4.046, 17.289], [6.171, 9.897, 16.493], [2.487, 0.795, 16.363], [3.322, 4.676, 14.196], [3.352, 1.509, 12.331], [0.952, 4.357, 14.8]]}, "structure_after_r2SCAN": {"cell_angstrom": [10.5, 10.5, 29.0], "elements": "O O O Si O Si O Si O O O Si Si O Si O Si O O Si O O O Si Si O O O Si Si O Si O Si O Si O Si O Si O O Si O Si O O O O Si O O O O O O O O O O Si O Si O Si O O O O O Si O O O O O Hf O Hf Hf Hf Hf O O O O Hf O O Hf O O Hf O O Hf O O Hf O O O Hf O O O O Hf O Hf Hf O O O Hf O Hf O Hf O Hf O O Hf O O O O O O O O O O Hf Hf O Hf O Hf O O Hf O Pm O O O O La O O O O Pm O O La O La La Pm Pm O", "tags": "00010110010111000001011011011100011010101001101101001010110000110101000111112111221121212222221222112111212122122211121211122221211211212212211211111111111111111111", "positions_angstrom": [[5.747, 2.725, 7.524], [1.735, 3.892, 5.556], [0.318, 4.396, 7.702], [6.304, 2.999, 9.015], [6.294, 5.914, 7.385], [4.251, 3.909, 17.234], [2.504, 4.545, 9.464], [0.259, 4.372, 6.075], [9.318, 0.576, 5.294], [8.765, 6.225, 14.973], [5.131, 6.697, 5.289], [0.637, 9.455, 11.602], [0.948, 4.898, 9.12], [7.867, 7.505, 17.48], [8.843, 1.992, 5.954], [10.344, 5.91, 5.672], [7.461, 5.685, 8.487], [9.013, 8.357, 5.934], [1.593, 8.544, 7.658], [5.361, 7.714, 13.481], [6.5, 4.325, 5.334], [5.405, 8.619, 9.834], [1.086, 2.552, 11.803], [5.953, 2.95, 5.936], [1.373, 8.052, 9.187], [5.696, 1.385, 12.614], [3.918, 0.04, 8.521], [10.428, 4.112, 10.124], [5.612, 1.794, 14.211], [4.112, 8.906, 8.89], [9.634, 3.344, 5.464], [9.035, 6.769, 6.136], [1.346, 0.962, 8.327], [3.867, 4.586, 10.398], [7.005, 1.441, 14.976], [6.416, 5.857, 5.755], [0.342, 8.945, 10.059], [2.049, 9.017, 6.176], [6.85, 1.709, 9.769], [10.226, 0.905, 8.357], [7.061, 6.521, 9.812], [4.352, 7.884, 7.628], [3.193, 3.701, 6.284], [0.874, 6.516, 9.227], [5.747, 7.157, 10.533], [0.735, 9.336, 5.318], [2.864, 8.339, 9.767], [5.253, 3.375, 14.307], [9.304, 1.963, 7.523], [10.28, 2.683, 10.872], [8.743, 6.346, 7.709], [9.842, 10.011, 7.631], [5.162, 6.234, 14.123], [4.4, 3.028, 5.371], [1.18, 8.116, 12.429], [3.531, 5.275, 6.765], [5.021, 3.647, 9.765], [3.51, 3.972, 11.838], [7.236, 1.981, 5.619], [2.794, 10.474, 6.283], [9.833, 9.723, 6.03], [7.792, 6.409, 5.181], [2.349, 8.191, 13.572], [9.143, 2.606, 12.042], [3.943, 6.858, 6.391], [9.909, 1.365, 9.911], [7.516, 4.09, 8.804], [1.812, 9.308, 14.638], [2.828, 7.73, 5.578], [3.059, 2.506, 7.406], [2.815, 0.906, 7.636], [9.733, 9.899, 12.317], [2.388, 0.521, 18.763], [3.704, 9.475, 17.005], [-0.015, 2.026, 17.358], [8.99, 3.348, 14.778], [0.267, 5.63, 23.095], [4.458, 0.816, 14.816], [9.084, 9.123, 17.97], [-0.028, 6.218, 19.487], [2.018, 8.294, 21.99], [7.266, 5.631, 23.095], [10.265, 1.061, 14.815], [2.196, 2.299, 14.155], [7.268, 6.883, 21.512], [5.016, 0.368, 19.354], [9.016, 8.294, 21.993], [1.869, 2.753, 19.928], [7.265, 4.159, 21.707], [5.514, 3.043, 21.997], [0.266, 9.409, 21.708], [9.015, 4.483, 23.522], [7.268, 0.378, 23.101], [7.264, 1.632, 21.52], [9.201, 7.95, 19.77], [0.267, 0.377, 23.102], [5.521, 9.731, 23.523], [2.017, 4.48, 23.525], [0.19, 2.708, 13.725], [1.86, 5.658, 19.651], [7.269, 9.412, 21.704], [5.353, 8.095, 19.934], [7.293, 3.964, 18.764], [7.096, 9.559, 18.616], [5.511, 1.675, 23.474], [7.357, 1.832, 17.832], [2.015, 6.923, 23.463], [0.146, 1.722, 19.324], [5.516, 6.926, 23.465], [3.765, 5.63, 23.093], [7.083, 0.85, 19.515], [3.763, 4.157, 21.705], [9.014, 9.729, 23.526], [9.018, 1.673, 23.474], [8.736, 1.891, 16.232], [8.625, 5.426, 19.422], [3.705, 9.257, 19.036], [2.014, 1.67, 23.476], [9.874, 5.032, 15.916], [5.514, 4.485, 23.519], [3.697, 2.014, 19.316], [5.833, 2.748, 19.832], [3.851, 7.206, 18.115], [2.014, 3.04, 22.0], [0.266, 6.882, 21.51], [3.767, 6.883, 21.51], [2.019, 9.728, 23.52], [5.852, 4.173, 17.075], [9.019, 6.924, 23.467], [9.31, 0.196, 19.288], [2.155, 8.368, 19.883], [0.266, 1.63, 21.518], [0.221, 6.09, 17.455], [3.854, 4.13, 18.804], [9.014, 3.042, 21.999], [3.816, 5.997, 19.62], [3.763, 1.631, 21.518], [5.519, 8.294, 21.991], [6.02, 5.548, 19.303], [3.769, 0.378, 23.101], [3.771, 9.41, 21.707], [8.962, 2.813, 19.831], [7.156, 7.2, 19.302], [0.266, 4.157, 21.708], [9.889, 9.304, 14.688], [2.291, 6.791, 14.375], [3.892, 2.3, 17.217], [3.362, 4.855, 16.304], [8.498, 10.236, 16.304], [2.149, 7.358, 16.664], [4.501, 6.105, 10.465], [3.894, 8.4, 13.094], [0.256, 8.901, 16.837], [1.857, 10.48, 11.662], [6.801, 4.947, 15.139], [6.148, 7.531, 12.045], [6.244, 8.672, 14.416], [7.676, 0.778, 11.584], [8.425, 4.054, 17.01], [6.008, 9.951, 16.28], [2.306, 0.761, 16.15], [3.164, 4.669, 14.069], [3.216, 1.566, 12.307], [0.789, 4.447, 14.569]]}, "notes_on_the_results": {"known_limit": "Where our DFT code holds a lanthanide's 4f shell in the core, it uses pslibrary's PAW files with an added f projector. That projector was set by agreement with VASP, so a repeat in VASP isn't wholly independent. "}, "run_times": ["melt and quench of 2 cells with the learned potential PET-MAD, 64 runs (164 atoms): 2,078 to 4,706 s each on 4 vCPUs (AMD EPYC, Intel Xeon).", "r²SCAN relaxation in our DFT code, 128 runs (164 atoms): 149 to 1,070 s each on 16 vCPUs (AMD EPYC, Intel Xeon).", "HSE06 single point in our DFT code, 4 runs (164 atoms): 526 to 915 s each on 16 vCPUs (AMD EPYC, Intel Xeon)."]}